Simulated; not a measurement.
{"formula": "CsDyZnTe3", "space_group": "Cmcm", "property": "phonon spectrum", "method": {"name": "harmonic phonons by finite displacements in r²SCAN+rVV10", "program": "Our DFT code for the forces and phonopy 4.13 for the interpolation, with our own scripts for the force constants and sums", "known_error": "In our tests of r²SCAN on insulators without moments, the highest optical frequency at Γ, without any longitudinal shift, was typically 1.3% from the measured one (91 crystals) and the entropy at 298 K 1.2% (62), with nine in ten within about 6 and 4%, but one soft polar mode was 30% too low."}, "notes": ["The force constants are from frozen waves at 6 distinct wavevectors, on a superlattice that is at least 8 Å across.", "The LO–TO splitting is from Born charges and ε∞ found by perturbation theory in our DFT code with r²SCAN.", "The optical frequencies at Γ are without the shift of the longitudinal modes.", "On a superlattice under 10 Å across the displacements may be off by 5% or more, since it has few of the long waves on which they rest.", "The sums over the modes are given whether or not the crystal survives to each temperature, and leave out anharmonicity and thermal expansion.", "The sums also lack the part of the 4f electrons that are held in the core.", "An instability between the calculated wavevectors could be missed, as could a weak one to a uniform strain.", "The Debye temperature is that of a Debye spectrum with the same mean frequency, and can lie far from the usual one, which rests on the sound waves.", "The dispersion's lines are in the reciprocal axes of the conventional cell, and run from Γ up to the wave that doubles the primitive cell. A point with * is interpolated, which is least sure for the lowest branches, and can make a real mode imaginary. At ζ = 0 the longitudinal modes have their shift for that direction. On a superlattice under 10 Å across, a low mode with * can be off by half or more, as one was in our test of HfVGe.", "Wavevectors q are in the reciprocal axes of the conventional cell. After ≡ comes the shortest equivalent one.", "Our tests of these vibrations against measurement had no crystal with a partly filled 4f shell in the core.", "The values leave out spin–orbit coupling.", "The remaining notes are on the crystal's structure and ground state.", "Dy is calculated as trivalent, with its 4f electrons held in the core, so their moment and levels are left out. Its PAW file is pslibrary's, regenerated with an added f projector that was set by agreement with VASP.", "The gap in r²SCAN+rVV10 is typically 20 to 30% too narrow, by our tests.", "With spin–orbit coupling a gap in r²SCAN+rVV10 is usually too narrow, so it needn't be nearer the real one than the gap without.", "The ground state's values with spin–orbit coupling are our DFT code's without it, plus the changes that VASP finds in r²SCAN, since our DFT code can't add it with our PAW files that hold 4f electrons in the core."], "caution": "The crystal's structure or ground state is in some doubt; see the notes after the results.", "structure": {"cell": {"a": 4.376, "b": 16.74, "c": 11.604}, "sites": [["Cs", "4c", 0, 0.2556, 0.25], ["Dy", "4a", 0, 0, 0], ["Zn", "4c", 0, 0.5402, 0.25], ["Te", "4c", 0, 0.9419, 0.25], ["Te", "8f", 0, 0.377, 0.557]], "relaxed_in": "r²SCAN+rVV10", "starting_structure": "a measured one from the Crystallography Open Database"}, "values": {"has_imaginary_modes": false, "highest_frequency_cm-1": 197, "optical_frequencies_at_gamma_cm-1": [28, 39, 42, 45, 48, 55, 59, 60, 61, 63, 63, 66, 67, 70, 93, 96, 99, 105, 105, 109, 116, 122, 124, 126, 126, 126, 137, 138, 143, 163, 183, 189, 189], "highest_longitudinal_frequency_at_gamma_cm-1": 197, "frequencies_at_zone_boundary_cm-1": {"q = (1, 0, 0) ≡ (0, 1, 0)": [16, 23, 26, 33, 39, 39, 44, 45, 48, 48, 56, 60, 63, 65, 68, 71, 76, 93, 96, 101, 105, 105, 109, 116, 122, 125, 126, 126, 129, 137, 139, 144, 163, 185, 189, 193], "q = (0, 0, 1/2)": [17, 17, 24, 24, 40, 40, 51, 51, 55, 55, 60, 60, 63, 63, 67, 67, 81, 81, 94, 94, 105, 105, 113, 113, 125, 125, 125, 125, 135, 135, 153, 153, 171, 171, 195, 195], "q = (1, 0, 1/2) ≡ (0, 1, 1/2)": [24, 24, 32, 32, 40, 40, 47, 47, 52, 52, 56, 56, 60, 60, 71, 71, 83, 83, 94, 94, 105, 105, 113, 113, 125, 125, 126, 126, 135, 135, 147, 147, 172, 172, 193, 193], "q = (1/2, 1/2, 0)": [37, 41, 42, 46, 51, 53, 53, 55, 57, 60, 62, 65, 67, 79, 80, 83, 87, 91, 98, 104, 107, 119, 119, 119, 122, 123, 124, 132, 135, 135, 140, 150, 156, 160, 183, 190], "q = (1/2, 1/2, 1/2)": [39, 39, 46, 46, 55, 55, 56, 56, 59, 59, 65, 65, 71, 71, 80, 80, 86, 86, 101, 101, 113, 113, 120, 120, 121, 121, 128, 128, 133, 133, 152, 152, 154, 154, 187, 187]}, "dispersion_cm-1": {"(ζ, 0, 0)": {"ζ = 0": [0, 0, 0, 28, 39, 42, 45, 48, 55, 59, 61, 61, 63, 63, 66, 67, 70, 93, 96, 99, 105, 109, 116, 119, 122, 124, 126, 126, 137, 138, 143, 157, 163, 183, 189, 189], "ζ = 1/2*": [38, 40, 43, 46, 49, 53, 54, 55, 56, 60, 64, 65, 67, 80, 80, 84, 86, 90, 97, 104, 107, 119, 119, 120, 122, 123, 124, 132, 135, 135, 140, 150, 156, 160, 182, 190], "ζ = 1": [16, 23, 26, 33, 39, 39, 44, 45, 48, 48, 56, 60, 63, 65, 68, 71, 76, 93, 96, 101, 105, 105, 109, 116, 122, 125, 126, 126, 129, 137, 139, 144, 163, 185, 189, 193]}, "(0, ζ, 0)": {"ζ = 0": [0, 0, 0, 28, 39, 42, 45, 48, 55, 59, 60, 61, 63, 63, 66, 67, 80, 93, 96, 99, 105, 105, 109, 116, 123, 124, 126, 126, 126, 137, 138, 147, 163, 189, 189, 189], "ζ = 1/2*": [11, 15, 21, 27, 39, 43, 44, 44, 51, 55, 58, 60, 62, 65, 67, 72, 76, 93, 96, 100, 105, 105, 109, 116, 123, 125, 126, 126, 128, 137, 138, 146, 163, 186, 189, 192], "ζ = 1": [16, 23, 26, 33, 39, 39, 44, 45, 48, 48, 56, 60, 63, 65, 68, 71, 76, 93, 96, 101, 105, 105, 109, 116, 122, 125, 126, 126, 129, 137, 139, 144, 163, 185, 189, 193]}, "(0, 0, ζ)": {"ζ = 0": [0, 0, 0, 28, 39, 42, 45, 48, 55, 59, 60, 61, 63, 63, 66, 70, 74, 93, 96, 99, 105, 105, 109, 116, 122, 124, 126, 126, 133, 137, 143, 160, 163, 183, 189, 197], "ζ = 1/4*": [9, 13, 22, 27, 33, 46, 47, 47, 54, 60, 60, 61, 61, 64, 66, 69, 75, 92, 93, 95, 105, 105, 111, 115, 123, 125, 126, 126, 134, 137, 147, 158, 165, 179, 192, 197], "ζ = 1/2": [17, 17, 24, 24, 40, 40, 51, 51, 55, 55, 60, 60, 63, 63, 67, 67, 81, 81, 94, 94, 105, 105, 113, 113, 125, 125, 125, 125, 135, 135, 153, 153, 171, 171, 195, 195]}}, "density_of_states": {"bin_width_cm-1": 10, "percent_of_modes": [0, 1, 2, 5, 8, 12, 10, 6, 5, 4, 7, 5, 12, 6, 3, 4, 3, 1, 4, 2]}, "mean_frequency_cm-1": 96, "mean_frequency_by_element_cm-1": {"Cs": 55, "Dy": 92, "Zn": 127, "Te": 100}, "debye_temperature_of_the_mean_frequency_K": 184, "widest_gap_cm-1": 0, "zero_point_energy_meV_per_atom": 17.8, "vibrational_free_energy_meV_per_atom": {"50 K": 16, "100 K": 7, "200 K": -24, "298 K": -68, "600 K": -247, "1000 K": -544}, "vibrational_entropy_J_per_K_mol_atoms": {"50 K": 9.9, "100 K": 22.3, "200 K": 37.9, "298 K": 47.6, "600 K": 64.8, "1000 K": 77.5}, "isochoric_heat_capacity_J_per_K_mol_atoms": {"50 K": 14.2, "100 K": 20.9, "200 K": 23.8, "298 K": 24.4, "600 K": 24.8, "1000 K": 24.9}, "isochoric_specific_heat_at_298_K_J_per_g_K": 0.197, "mean_on_site_force_constant_N_per_m": {"Cs": 26, "Dy": 98, "Zn": 73, "Te": 87}, "rms_displacement_along_one_axis_at_298_K_Å": {"Cs": 0.158, "Dy": 0.114, "Zn": 0.132, "Te": 0.115}, "rms_displacement_along_one_axis_at_0_K_Å": {"Cs": 0.051, "Dy": 0.038, "Zn": 0.052, "Te": 0.041}, "rms_displacement_by_axis_at_298_K_Å": {"Cs": {"a": 0.144, "b": 0.142, "c": 0.184}, "Dy": {"a": 0.102, "b": 0.133, "c": 0.105}, "Zn": {"a": 0.13, "b": 0.147, "c": 0.118}, "Te": {"a": 0.11, "b": 0.122, "c": 0.112}}}, "ground_state": {"method": "r²SCAN+rVV10", "program": "our DFT code", "energy_above_hull_meV_per_atom": 0, "magnetic_order_without_4f_moments": "none"}, "notes_on_the_results": {"notes": ["The zone's boundary is listed only where a wave doubles the cell. The softest mode there has 55% of its kinetic energy on Te and 31% on Dy, and moves the atoms mostly along c.", "The spectrum has no gap wider than 6 cm⁻¹.", "The remaining notes are on the crystal's structure and ground state.", "The ground state's band edges weren't searched for again with spin–orbit coupling, so its gap with that may be too wide."]}, "run_times": {"this_property": ["Our DFT code, r²SCAN+rVV10 single point (12 atoms, 80 k-points): 41 s on 4 vCPUs (AMD EPYC).", "Our DFT code, r²SCAN+rVV10 single point, 55 runs: from 18 s (12 atoms, 80 k-points) to 49 s (24 atoms, 40 k-points) on 16 vCPUs, summing to 31 min.", "Our DFT code, r²SCAN DFPT permittivity and Born charges with their ground state (12 atoms, 48 k-points, 768-point k-mesh for the field's response in a reduced basis): 4.0 min on 16 vCPUs (AMD EPYC).", "phonopy, phonon spectrum and thermal properties from given force constants (12 atoms): 2 s on 4 vCPUs (AMD EPYC).", "phonopy, phonon density of states from given force constants (12 atoms): 2 s on 4 vCPUs (AMD EPYC).", "phonopy, phonon dispersion from given force constants (12 atoms): 2 s on 4 vCPUs (AMD EPYC).", "Together these used 9.3 vCPU-hours."]}}